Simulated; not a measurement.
{"formula": "ZrZnGaAl", "space_group": "Pmmm", "property": "Bader charges", "method": {"name": "r²SCAN, with Bader's analysis of the density", "program": "our DFT code", "known_error": "In our tests on over 100 crystals, our DFT code's and VASP's mean charges of an element differed by 0.01 e in the median, and by about 0.3 e at most, in perchlorates, where our DFT code's match a calculation with all the electrons."}, "notes": ["A Bader charge is not an oxidation state: in a salt it's usually smaller, and in an alloy it also counts how the atoms share the space.", "Our own script averages the atoms' charges, and gives any maximum of the density on a bond between two like atoms of a non-metal or metalloid to those atoms.", "Electrons between the atoms, as in an electride, count as an atom's unless the density has a maximum there."], "values": {"mean_charges_e": {"Zr": 1.11, "Zn": -0.52, "Ga": -0.79, "Al": 0.2}, "mean_basin_volumes_Å3": {"Zr": 15.3, "Zn": 16.7, "Ga": 19.2, "Al": 15.0}}, "structure": {"cell": {"a": 4.013, "b": 4.044, "c": 4.08}, "sites": [["Zr", "1a", 0, 0, 0], ["Zn", "1g", 0, 0.5, 0.5], ["Ga", "1f", 0.5, 0.5, 0], ["Al", "1d", 0.5, 0, 0.5]], "relaxed_in": "r²SCAN", "starting_structure": "a calculated one from the Alexandria database"}, "ground_state": {"method": "r²SCAN", "program": "our DFT code", "energy_above_hull_meV_per_atom": 0, "magnetic_order": "none"}, "run_times": {"this_property": ["Our DFT code, r²SCAN single point with Bader charges (4 atoms, 3,168 k-points): 21 s on 4 vCPUs (AMD EPYC)."]}}